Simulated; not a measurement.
{"formula": "Na3Ca2PaTe6", "space_group": "C2/m", "property": "orbital make-up of the electronic states", "method": {"name": "r²SCAN+rVV10, with Löwdin's projections of the states", "program": "our DFT code", "known_error": "In our tests on 61 crystals, our DFT code and VASP agreed within 0.05 eV on a centre and 1 point on a share nine times in ten, but another choice of orbitals often changes a share by 10 to 60% of itself, and typically moves a centre by 0.1 eV, or by 0.3 for an early metal's d and 0.7 for a metal's p."}, "notes": ["Our DFT code projects the states on free atoms' orbitals, made orthogonal by Löwdin's method, and our own script averages over energy, so counts and shares are approximate.", "A shell's centre is the mean energy of the middle 80% of its filled states, over all its element's atoms, and its marks are the means around their 10% and 90% points. Its count includes its share of the bonds, so a formally empty shell has one too.", "Energies are from the valence-band top, and states are counted down to −12 eV, or −17 for Pa 6d, Te 5s and Te 5p. A shell may have gaps between its marks, so its centre is a mean and needn't be a level. Weight in a distant band can pull a mark far out, and the centre too.", "In reality the 5f states of Pa are much changed by spin–orbit coupling and by correlation, which are left out, so their figures are only a rough guide.", "The shares of the highest filled and the lowest empty state are means over any states that are degenerate with them. Those within 0.3 eV can differ, since a flatter band nearby can outweigh that state.", "The rest of the states lies in shells that aren't named, such as most elements' outer s, or in no orbital, as between the atoms. Most metals' empty p shells aren't projected on, so their neighbours' counts and shares take in part of that weight.", "The empty d shell of Ca is projected on for the shares, and not for the counts.", "The d shells of Ca and Pa are wide enough to take in part of the neighbours' states, so their weight in the filled states can be too high.", "These states are calculated without spin–orbit coupling, which would split Te 5p.", "The remaining notes are on the crystal's structure and ground state.", "Few compounds of Pa have been made, so a missing competing phase is likelier than usual.", "The gap in r²SCAN+rVV10 is typically 20 to 30% too narrow, by our tests.", "With spin–orbit coupling a gap in r²SCAN+rVV10 is usually too narrow, so it needn't be nearer the real one than the gap without."], "values": {"filled_shells": {"Pa 6d": {"electrons_per_atom": 2.8, "centre_eV": null, "lower_mark_eV": null, "upper_mark_eV": -1.1}, "Pa 5f": {"electrons_per_atom": 1.7, "centre_eV": -0.62, "lower_mark_eV": -1.6, "upper_mark_eV": -0.2}, "Te 5s": {"electrons_per_atom": 1.8, "centre_eV": -9.7, "lower_mark_eV": -10.1, "upper_mark_eV": -9.1}, "Te 5p": {"electrons_per_atom": 4.9, "centre_eV": -1.25, "lower_mark_eV": -2.5, "upper_mark_eV": -0.3}}, "shares_within_0.3_eV_of_the_valence_band_top_percent": {"Te 5p": 82, "Pa 5f": 12, "Ca 3d": 4, "Pa 6d": 1, "the rest": 1}, "shares_within_0.3_eV_of_the_conduction_band_bottom_percent": {"Pa 5f": 93, "Te 5p": 4, "Ca 3d": 1, "the rest": 1}, "shares_of_the_highest_filled_state_percent": {"Te 5p": 78, "Pa 5f": 20, "the rest": 1}, "shares_of_the_lowest_empty_state_percent": {"Pa 5f": 98, "Ca 3d": 1, "the rest": 1}}, "structure": {"cell": {"a": 7.726, "b": 13.381, "c": 7.81, "beta": 109.28}, "sites": [["Na", "2a", 0, 0, 0], ["Na", "4g", 0, 0.3297, 0], ["Ca", "4h", 0, 0.1664, 0.5], ["Pa", "2d", 0, 0.5, 0.5], ["Te", "4i", 0.2608, 0, 0.7361], ["Te", "8j", 0.2385, 0.3404, 0.7375]], "relaxed_in": "r²SCAN+rVV10", "starting_structure": "a calculated one from the Alexandria database"}, "ground_state": {"method": "r²SCAN+rVV10", "program": "our DFT code", "energy_above_hull_meV_per_atom": 0, "magnetic_order": "none"}, "notes_on_the_results": {"notes": ["Part of Pa 6d lies far down, among the s bands, which pull its lower mark down to −9.8 eV, and can pull its centre too, which comes out at −2.84 eV, so neither is given as a value."]}, "run_times": {"this_property": ["Our DFT code, r²SCAN+rVV10 single point with density of states, 2 runs (12 atoms, 4×4×4 k-mesh, 648-point k-mesh for the density of states): 31 s to 1.8 min each on 16 vCPUs.", "Of these, the runs added for the analysis of the shells (methods run: r²SCAN+rVV10) used 8.3 vCPU-minutes.", "Of these, the runs added for the analysis of the band edges (methods run: r²SCAN+rVV10) used 29 vCPU-minutes.", "A calculation may also rest on runs that weren't added for it."]}}